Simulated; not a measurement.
{"formula": "Ba3Pt2Sn7", "space_group": "Cmmm", "property": "electric field gradients and quadrupole couplings", "method": {"name": "r²SCAN", "program": "dft", "known_error": "These runs use's own PAW data, which differ from the ground state's."}, "notes": ["The gradients are for atoms at rest. Vzz is the tensor's principal value of largest size. A coupling is the size of eQVzz/h, for the isotope's tabulated quadrupole moment Q (Stone, IAEA, INDC(NDS)-0833, 2021). A site's number counts its element's sites in the structure's order.", "Spin–orbit coupling is left out, which can move the gradients at and beside Pt and Sn. In our tests it moved some heavy elements' by next to nothing, and Bi's in Bi₂Se₃ by over half.", "We haven't compared a gradient at Pt with measurement, so the known error doesn't cover it."], "caution": "Some of these results are doubtful; see the notes after them.", "values": {"sites": {"Ba1": {"Vzz_1e21_V_per_m2": 1.52, "asymmetry": 0.05, "isotope": "137Ba", "quadrupole_coupling_size_MHz": 8.68, "highest_NQR_line_MHz": 4.34}, "Ba2": {"Vzz_1e21_V_per_m2": -2.1, "asymmetry": 0.81, "isotope": "137Ba", "quadrupole_coupling_size_MHz": 12.0, "highest_NQR_line_MHz": 6.63}, "Pt": {"Vzz_1e21_V_per_m2": -4.33, "asymmetry": 0.53, "Vzz_axis": "along b (towards a neighbouring Sn)"}, "Sn1": {"Vzz_1e21_V_per_m2": 11.0, "asymmetry": 0.23}, "Sn2": {"Vzz_1e21_V_per_m2": 13.7, "asymmetry": 0.26}, "Sn3": {"Vzz_1e21_V_per_m2": 23.3, "asymmetry": 0.11}, "Sn4": {"Vzz_1e21_V_per_m2": 18.9, "asymmetry": 0.37}}}, "structure": {"cell": {"a": 4.818, "b": 29.121, "c": 4.918}, "sites": [["Ba", "2a", 0, 0, 0], ["Ba", "4j", 0, 0.3187, 0.5], ["Pt", "4i", 0, 0.129, 0], ["Sn", "2c", 0.5, 0, 0.5], ["Sn", "4i", 0, 0.2206, 0], ["Sn", "4i", 0, 0.4135, 0], ["Sn", "4j", 0, 0.0863, 0.5]], "relaxed_in": "r²SCAN", "starting_structure": "a guess, made by putting other elements into a known structure and scaling its cell"}, "ground_state": {"method": "r²SCAN", "program": "dft", "energy_above_hull_meV_per_atom": 87, "magnetic_order": "none"}, "notes_on_the_results": {"notes": ["At Pt, a coarser mesh of k-points changes the gradient by 15%.", "By Löwdin's projections in the DFT code, Pt's d orbitals hold 9.06 electrons, and dxy + dx²−y² − (dxz + dyz)/2 − dz² is −0.06, with z along the axis of Vzz. These counts move charge from anions to cations, so they compare only between sites with like neighbours, and to about 0.03 electron. A positive imbalance makes Vzz more positive, but uneven p orbitals, which aren't counted, often outweigh it.", "The gradient at Pt is what is left of large parts that cancel.", "At Ba1, Ba2, Sn1, Sn2, Sn3 and Sn4, a coarser mesh of k-points may change the gradient by up to a quarter, or by 0.04 × 10²¹ V/m² where it is small.", "Where the asymmetry is near 1, Vzz's sign and axis say little."]}, "run_times": {"this_property": ["r²SCAN single point with electric field gradients (12 atoms, 640 k-points): 2.7 min on 4 vCPUs (Intel Xeon).", "r²SCAN single point with electric field gradients on a coarser k-mesh as a check (12 atoms, 280 k-points): 72 s on 4 vCPUs (Intel Xeon).", "r²SCAN single point (12 atoms, 280 k-points): 26 s on 16 vCPUs (Intel Xeon).", "Together these used 23 vCPU-minutes."]}}